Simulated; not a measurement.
{"formula": "La3Mg3PdAu2", "space_group": "P-62m", "property": "orbital make-up of the electronic states", "method": {"name": "r²SCAN, with Löwdin's projections of the states", "program": "our DFT code", "known_error": "In our tests on 61 crystals, our DFT code and VASP agreed within 0.05 eV on a centre and 1 point on a share nine times in ten, but another choice of orbitals often changes a share by 10 to 60% of itself, and typically moves a centre by 0.1 eV, or by 0.3 for an early metal's d and 0.7 for a metal's p."}, "notes": ["Our DFT code projects the states on free atoms' orbitals, made orthogonal by Löwdin's method, and our own script averages over energy, so counts and shares are approximate.", "A shell's centre is the mean energy of the middle 80% of its filled states, over all its element's atoms, and its marks are the means around their 10% and 90% points. Its count includes its share of the bonds, so a formally empty shell has one too.", "Energies are from the Fermi level, and states are counted down to −12 eV, or −17 for La 5d. A shell may have gaps between its marks, so its centre is a mean and needn't be a level. Weight in a distant band can pull a mark far out, and the centre too.", "Densities of states are of both spins, and are converged to about 5%, except beside narrow peaks and in dips. Those at the Fermi level are averaged over about 0.1 eV, so beside a steep edge they take in its tail.", "The rest of the states lies in shells that aren't named, such as most elements' outer s, or in no orbital, as between the atoms. Most metals' empty p shells aren't projected on, so their neighbours' counts and shares take in part of that weight.", "The d shell of La is wide enough to take in part of the neighbours' states, so its weight in the filled states and at the Fermi level can be too high.", "The f shell of La is empty in the free atom, so its count is mixed in from other states, and its weight in the filled states and at the Fermi level depends much on the projection.", "These states are calculated without spin–orbit coupling, which would split Au 5d."], "structure": {"cell": {"a": 7.896, "c": 4.174}, "sites": [["La", "3f", 0.4153, 0, 0], ["Mg", "3g", 0.7698, 0, 0.5], ["Pd", "1a", 0, 0, 0], ["Au", "2d", "1/3", "2/3", 0.5]], "relaxed_in": "r²SCAN", "starting_structure": "a calculated one from the Open Quantum Materials Database"}, "values": {"filled_shells": {"La 5d": {"electrons_per_atom": 2.5, "centre_eV": -1.97, "lower_mark_eV": -5.2, "upper_mark_eV": -0.2}, "La 4f": {"electrons_per_atom": 0.2, "centre_eV": -1.67, "lower_mark_eV": -5.1, "upper_mark_eV": -0.1}, "Pd 4d": {"electrons_per_atom": 9.5, "centre_eV": -3.18, "lower_mark_eV": -3.6, "upper_mark_eV": -2.5}, "Au 5d": {"electrons_per_atom": 9.5, "centre_eV": -5.15, "lower_mark_eV": -5.4, "upper_mark_eV": -4.8}}, "states_at_the_fermi_level_per_eV_per_atom": 0.81, "mean_states_per_eV_per_atom_in_ranges_from_the_fermi_level": {"−1.5 to 0 eV": 0.53, "−0.3 to 0 eV": 0.78, "0 to 0.3 eV": 0.88, "0 to 1.5 eV": 0.83}, "shares_at_the_fermi_level_percent": {"La 5d": 53, "La 4f": 7, "Pd 4d": 2, "Au 5d": 2, "the rest": 36}, "states_at_the_fermi_level_per_eV_per_atom_of_its_element": {"La 5d": 1.31, "La 4f": 0.17, "Pd 4d": 0.13, "Au 5d": 0.058}}, "ground_state": {"method": "r²SCAN", "program": "our DFT code", "energy_above_hull_meV_per_atom": 6, "magnetic_order": "none"}, "notes_on_the_results": {"notes": ["Within 1.5 eV of the Fermi level the density of states, per eV and atom and averaged over about 0.1 eV, is highest (1.29) at +1.30 eV. Within 1.5 eV of the Fermi level it is lowest (0.30) at −1.10 eV."]}, "run_times": {"this_property": ["Our DFT code, r²SCAN single point with density of states (9 atoms, 225 k-points, 1,600-point k-mesh for the density of states): 28 s on 16 vCPUs (AMD EPYC)."]}}